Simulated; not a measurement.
{"material": "amorphous Ga₀.₇La₀.₃O₁.₅ on 4H-SiC", "family": "amorphous insulators on GaN and silicon carbide", "design": {"channel": "4H-SiC", "host": "Ga", "guest": "La", "share": 0.3, "nitrogen": 0}, "what": "one periodic stack of amorphous Ga₀.₇La₀.₃O₁.₅ and 4H-SiC(0001), with two interfaces", "formula": "Ga28La12C120H24O72Si120", "method": "Quenched from the melt with the learned potential PET-MAD, and partly relaxed in r²SCAN with the channel's inner planes held. The barriers use this stack's line-up, HSE06 edges for the channel, and dielectric-dependent PBE0 edges for the vibrating glass. The channel is two mirrored halves, whose backs are capped with hydrogen and face each other across a gap.", "check_against_measurements": {"summary": "Barriers for holes were compared with 18 photoemission values from three groups, mostly of simple oxides on GaN. A change of insulator within one group's values was 0.63 eV off, against 1.03 eV for predicting no change, but among the metal oxides alone it was hardly better than predicting no change. Barriers for electrons failed the same check (1.6 eV off, no better than no change), and oxynitrides, the interface's own dipole and the other properties are unchecked.", "properties": {"barrier for holes": {"bar": "missed, with an error in a change of 0.63 eV, where 0.5 was allowed and predicting no change gives 1.03", "least_change_taken_as_resolved": "0.65 eV"}}, "failed": {"barrier for electrons": "an error in a change of 1.63 eV, against a bar of 0.50 and 1.60 for predicting no change"}}, "known_limit": "Against 12 measured cases on GaN and SiC, ten of this method's conduction edges were within about 0.8 eV, as often high as low. MgO's was about 3 eV too low, and that of an oxide of Al and Ti 1.5 eV too high. So a change in the barrier for electrons between insulators was no better than predicting none.", "caveats": ["By our own rule, a cell is partly crystallised if its cations' strongest Bragg peak is over half a perfect crystal's. Glassy ones have 0.15 to 0.4 of it, and some lie between.", "The hybrid's gaps of these glasses can miss those of real films by about 2 eV either way. Silica's is 9.9 eV against a measured 8.9 (Afanas'ev and Stesmans, 2000), and MgO's barriers on GaN are 2.3 eV for holes and 0.1 for electrons, against a measured 1.2 and 2.8 (Supardan and colleagues, 2019)."], "quench_ps": 14.1, "partly_crystallised": false, "strongest_bragg_peak_of_the_cations": 0.217, "barriers_ev": {"electrons": -0.182, "holes": 2.11}, "r2scan_gap_at_one_k_point_ev": 2.536, "largest_force_left_ev_angstrom": 0.078, "structure_from_learned_potential": {"lattice_angstrom": [[9.228, 5.328, 0.0], [-9.228, 5.328, 0.0], [0.0, 0.0, 44.815]], "sites_fractional": [["Si", 0.999, 0.5003, 0.6128], ["Si", 0.1675, 0.8339, 0.6109], ["Si", 0.9979, 0.9983, 0.6119], ["Si", 0.1679, 0.3331, 0.6128], ["Si", 0.3342, 0.665, 0.6126], ["Si", 0.3322, 0.1666, 0.6099], ["Si", 0.497, 0.4992, 0.6134], ["Si", 0.6634, 0.8316, 0.6113], ["Si", 0.5001, 0.0027, 0.6107], ["Si", 0.6706, 0.3362, 0.6105], ["Si", 0.831, 0.6665, 0.6096], ["Si", 0.8272, 0.1626, 0.6111], ["C", 0.1664, 0.6655, 0.5986], ["C", 0.333, 0.0001, 0.5968], ["C", 0.1641, 0.1659, 0.5977], ["C", 0.3324, 0.4984, 0.598], ["C", 0.4984, 0.8337, 0.5977], ["C", 0.5008, 0.3348, 0.5981], ["C", 0.6627, 0.6651, 0.5977], ["C", 0.8319, 0.9981, 0.5978], ["C", 0.6661, 0.1678, 0.5965], ["C", 0.836, 0.5018, 0.5968], ["C", 0.0, 0.8338, 0.5973], ["C", 0.9987, 0.3321, 0.5994], ["Si", 0.1665, 0.6662, 0.5558], ["Si", 0.3334, 0.9999, 0.5549], ["Si", 0.1659, 0.1666, 0.5554], ["Si", 0.3333, 0.4996, 0.5558], ["Si", 0.4995, 0.8331, 0.5555], ["Si", 0.5001, 0.334, 0.5555], ["Si", 0.6652, 0.6661, 0.5554], ["Si", 0.8332, 0.9996, 0.5554], ["Si", 0.6665, 0.1668, 0.5549], ["Si", 0.8342, 0.5002, 0.555], ["Si", 0.0002, 0.8337, 0.5551], ["Si", 0.9999, 0.3334, 0.556], ["C", 0.1667, 0.5, 0.5414], ["C", 0.3333, 0.8333, 0.5414], ["C", 0.1667, 1.0, 0.5414], ["C", 0.3333, 0.3333, 0.5414], ["C", 0.5, 0.6667, 0.5414], ["C", 0.5, 0.1667, 0.5414], ["C", 0.6667, 0.5, 0.5414], ["C", 0.8333, 0.8333, 0.5414], ["C", 0.6667, 1.0, 0.5414], ["C", 0.8333, 0.3333, 0.5414], ["C", 0.0, 0.6667, 0.5414], ["C", 0.0, 0.1667, 0.5414], ["Si", 0.1667, 0.5, 0.4991], ["Si", 0.3333, 0.8333, 0.4991], ["Si", 0.1667, 1.0, 0.4991], ["Si", 0.3333, 0.3333, 0.4991], ["Si", 0.5, 0.6667, 0.4991], ["Si", 0.5, 0.1667, 0.4991], ["Si", 0.6667, 0.5, 0.4991], ["Si", 0.8333, 0.8333, 0.4991], ["Si", 0.6667, 1.0, 0.4991], ["Si", 0.8333, 0.3333, 0.4991], ["Si", 0.0, 0.6667, 0.4991], ["Si", 0.0, 0.1667, 0.4991], ["C", 0.1667, 0.6667, 0.4851], ["C", 0.3333, 0.0, 0.4851], ["C", 0.1667, 0.1667, 0.4851], ["C", 0.3333, 0.5, 0.4851], ["C", 0.5, 0.8333, 0.4851], ["C", 0.5, 0.3333, 0.4851], ["C", 0.6667, 0.6667, 0.4851], ["C", 0.8333, 0.0, 0.4851], ["C", 0.6667, 0.1667, 0.4851], ["C", 0.8333, 0.5, 0.4851], ["C", 0.0, 0.8333, 0.4851], ["C", 0.0, 0.3333, 0.4851], ["Si", 0.1667, 0.6667, 0.4429], ["Si", 0.3333, 0.0, 0.4429], ["Si", 0.1667, 0.1667, 0.4429], ["Si", 0.3333, 0.5, 0.4429], ["Si", 0.5, 0.8333, 0.4429], ["Si", 0.5, 0.3333, 0.4429], ["Si", 0.6667, 0.6667, 0.4429], ["Si", 0.8333, 0.0, 0.4429], ["Si", 0.6667, 0.1667, 0.4429], ["Si", 0.8333, 0.5, 0.4429], ["Si", 0.0, 0.8333, 0.4429], ["Si", 0.0, 0.3333, 0.4429], ["C", 1.0, 0.5, 0.429], ["C", 0.1667, 0.8333, 0.429], ["C", 0.0, 0.0, 0.429], ["C", 0.1667, 0.3333, 0.429], ["C", 0.3333, 0.6667, 0.429], ["C", 0.3333, 0.1667, 0.429], ["C", 0.5, 0.5, 0.429], ["C", 0.6667, 0.8333, 0.429], ["C", 0.5, 1.0, 0.429], ["C", 0.6667, 0.3333, 0.429], ["C", 0.8333, 0.6667, 0.429], ["C", 0.8333, 0.1667, 0.429], ["Si", 1.0, 0.5, 0.3868], ["Si", 0.1667, 0.8333, 0.3868], ["Si", 0.0, 0.0, 0.3868], ["Si", 0.1667, 0.3333, 0.3868], ["Si", 0.3333, 0.6667, 0.3868], ["Si", 0.3333, 0.1667, 0.3868], ["Si", 0.5, 0.5, 0.3868], ["Si", 0.6667, 0.8333, 0.3868], ["Si", 0.5, 1.0, 0.3868], ["Si", 0.6667, 0.3333, 0.3868], ["Si", 0.8333, 0.6667, 0.3868], ["Si", 0.8333, 0.1667, 0.3868], ["C", 0.1667, 0.6667, 0.3727], ["C", 0.3333, 0.0, 0.3727], ["C", 0.1667, 0.1667, 0.3727], ["C", 0.3333, 0.5, 0.3727], ["C", 0.5, 0.8333, 0.3727], ["C", 0.5, 0.3333, 0.3727], ["C", 0.6667, 0.6667, 0.3727], ["C", 0.8333, 0.0, 0.3727], ["C", 0.6667, 0.1667, 0.3727], ["C", 0.8333, 0.5, 0.3727], ["C", 0.0, 0.8333, 0.3727], ["C", 0.0, 0.3333, 0.3727], ["H", 0.1667, 0.6667, 0.3488], ["H", 0.3333, 0.0, 0.3488], ["H", 0.1667, 0.1667, 0.3488], ["H", 0.3333, 0.5, 0.3488], ["H", 0.5, 0.8333, 0.3488], ["H", 0.5, 0.3333, 0.3488], ["H", 0.6667, 0.6667, 0.3488], ["H", 0.8333, 0.0, 0.3488], ["H", 0.6667, 0.1667, 0.3488], ["H", 0.8333, 0.5, 0.3488], ["H", 0.0, 0.8333, 0.3488], ["H", 0.0, 0.3333, 0.3488], ["Si", 0.0002, 0.5012, 0.0005], ["Si", 0.1646, 0.8329, 0.9989], ["Si", 0.9984, 0.999, 0.0002], ["Si", 0.167, 0.3344, 0.0023], ["Si", 0.3342, 0.6708, 0.9983], ["Si", 0.3338, 0.1662, 0.9991], ["Si", 0.5014, 0.5025, 0.9995], ["Si", 0.6656, 0.8356, 0.9999], ["Si", 0.5039, 0.0038, 0.9994], ["Si", 0.6712, 0.3336, 0.9993], ["Si", 0.8298, 0.6649, 0.0006], ["Si", 0.8388, 0.1684, 0.0014], ["C", 0.1674, 0.6685, 0.0133], ["C", 0.3332, 0.9998, 0.0128], ["C", 0.1668, 0.1655, 0.0141], ["C", 0.3352, 0.5037, 0.0137], ["C", 0.4996, 0.8351, 0.0136], ["C", 0.5023, 0.3342, 0.0128], ["C", 0.6651, 0.6683, 0.0138], ["C", 0.8336, 0.9996, 0.0146], ["C", 0.6701, 0.1686, 0.014], ["C", 0.8332, 0.5002, 0.0143], ["C", 0.9993, 0.8329, 0.0136], ["C", 0.0018, 0.3363, 0.015], ["Si", 0.1671, 0.6673, 0.0558], ["Si", 0.3331, 0.9998, 0.0556], ["Si", 0.1667, 0.1661, 0.0563], ["Si", 0.3341, 0.5013, 0.056], ["Si", 0.4997, 0.8335, 0.0559], ["Si", 0.5005, 0.3335, 0.0557], ["Si", 0.666, 0.6668, 0.0561], ["Si", 0.8332, 0.9996, 0.0565], ["Si", 0.6671, 0.167, 0.0562], ["Si", 0.8331, 0.4998, 0.0563], ["Si", 0.0001, 0.8333, 0.056], ["Si", 0.0002, 0.334, 0.0567], ["C", 0.1667, 0.5, 0.0701], ["C", 0.3333, 0.8333, 0.0701], ["C", 0.1667, 1.0, 0.0701], ["C", 0.3333, 0.3333, 0.0701], ["C", 0.5, 0.6667, 0.0701], ["C", 0.5, 0.1667, 0.0701], ["C", 0.6667, 0.5, 0.0701], ["C", 0.8333, 0.8333, 0.0701], ["C", 0.6667, 1.0, 0.0701], ["C", 0.8333, 0.3333, 0.0701], ["C", 0.0, 0.6667, 0.0701], ["C", 0.0, 0.1667, 0.0701], ["Si", 0.1667, 0.5, 0.1124], ["Si", 0.3333, 0.8333, 0.1124], ["Si", 0.1667, 1.0, 0.1124], ["Si", 0.3333, 0.3333, 0.1124], ["Si", 0.5, 0.6667, 0.1124], ["Si", 0.5, 0.1667, 0.1124], ["Si", 0.6667, 0.5, 0.1124], ["Si", 0.8333, 0.8333, 0.1124], ["Si", 0.6667, 1.0, 0.1124], ["Si", 0.8333, 0.3333, 0.1124], ["Si", 0.0, 0.6667, 0.1124], ["Si", 0.0, 0.1667, 0.1124], ["C", 0.1667, 0.6667, 0.1264], ["C", 0.3333, 0.0, 0.1264], ["C", 0.1667, 0.1667, 0.1264], ["C", 0.3333, 0.5, 0.1264], ["C", 0.5, 0.8333, 0.1264], ["C", 0.5, 0.3333, 0.1264], ["C", 0.6667, 0.6667, 0.1264], ["C", 0.8333, 0.0, 0.1264], ["C", 0.6667, 0.1667, 0.1264], ["C", 0.8333, 0.5, 0.1264], ["C", 0.0, 0.8333, 0.1264], ["C", 0.0, 0.3333, 0.1264], ["Si", 0.1667, 0.6667, 0.1686], ["Si", 0.3333, 0.0, 0.1686], ["Si", 0.1667, 0.1667, 0.1686], ["Si", 0.3333, 0.5, 0.1686], ["Si", 0.5, 0.8333, 0.1686], ["Si", 0.5, 0.3333, 0.1686], ["Si", 0.6667, 0.6667, 0.1686], ["Si", 0.8333, 0.0, 0.1686], ["Si", 0.6667, 0.1667, 0.1686], ["Si", 0.8333, 0.5, 0.1686], ["Si", 0.0, 0.8333, 0.1686], ["Si", 0.0, 0.3333, 0.1686], ["C", 1.0, 0.5, 0.1825], ["C", 0.1667, 0.8333, 0.1825], ["C", 0.0, 0.0, 0.1825], ["C", 0.1667, 0.3333, 0.1825], ["C", 0.3333, 0.6667, 0.1825], ["C", 0.3333, 0.1667, 0.1825], ["C", 0.5, 0.5, 0.1825], ["C", 0.6667, 0.8333, 0.1825], ["C", 0.5, 1.0, 0.1825], ["C", 0.6667, 0.3333, 0.1825], ["C", 0.8333, 0.6667, 0.1825], ["C", 0.8333, 0.1667, 0.1825], ["Si", 1.0, 0.5, 0.2247], ["Si", 0.1667, 0.8333, 0.2247], ["Si", 0.0, 0.0, 0.2247], ["Si", 0.1667, 0.3333, 0.2247], ["Si", 0.3333, 0.6667, 0.2247], ["Si", 0.3333, 0.1667, 0.2247], ["Si", 0.5, 0.5, 0.2247], ["Si", 0.6667, 0.8333, 0.2247], ["Si", 0.5, 1.0, 0.2247], ["Si", 0.6667, 0.3333, 0.2247], ["Si", 0.8333, 0.6667, 0.2247], ["Si", 0.8333, 0.1667, 0.2247], ["C", 0.1667, 0.6667, 0.2388], ["C", 0.3333, 0.0, 0.2388], ["C", 0.1667, 0.1667, 0.2388], ["C", 0.3333, 0.5, 0.2388], ["C", 0.5, 0.8333, 0.2388], ["C", 0.5, 0.3333, 0.2388], ["C", 0.6667, 0.6667, 0.2388], ["C", 0.8333, 0.0, 0.2388], ["C", 0.6667, 0.1667, 0.2388], ["C", 0.8333, 0.5, 0.2388], ["C", 0.0, 0.8333, 0.2388], ["C", 0.0, 0.3333, 0.2388], ["H", 0.1667, 0.6667, 0.2627], ["H", 0.3333, 0.0, 0.2627], ["H", 0.1667, 0.1667, 0.2627], ["H", 0.3333, 0.5, 0.2627], ["H", 0.5, 0.8333, 0.2627], ["H", 0.5, 0.3333, 0.2627], ["H", 0.6667, 0.6667, 0.2627], ["H", 0.8333, 0.0, 0.2627], ["H", 0.6667, 0.1667, 0.2627], ["H", 0.8333, 0.5, 0.2627], ["H", 0.0, 0.8333, 0.2627], ["H", 0.0, 0.3333, 0.2627], ["O", 0.335, 0.6803, 0.9617], ["O", 0.5467, 0.6271, 0.7175], ["La", 0.0464, 0.3592, 0.9248], ["Ga", 0.8464, 0.5288, 0.6684], ["O", 0.813, 0.2813, 0.8088], ["O", 0.3535, 0.6821, 0.7594], ["Ga", 0.5881, 0.0266, 0.7321], ["La", 0.9709, 0.2769, 0.685], ["Ga", 0.616, 0.8972, 0.839], ["Ga", 0.1618, 0.9996, 0.6653], ["Ga", 0.8893, 0.164, 0.8004], ["O", 0.1589, 0.6012, 0.9102], ["La", 0.5435, 0.5612, 0.8329], ["O", 0.6888, 0.35, 0.6468], ["O", 0.9933, 0.4969, 0.9639], ["O", 0.6682, 0.8423, 0.9632], ["O", 0.8181, 0.6524, 0.9644], ["O", 0.3492, 0.1935, 0.873], ["O", 0.153, 0.8279, 0.9616], ["O", 0.6065, 0.3686, 0.7555], ["O", 0.4674, 0.0702, 0.7522], ["Ga", 0.6345, 0.1583, 0.9377], ["O", 0.9702, 0.7029, 0.6942], ["O", 0.946, 0.6832, 0.9171], ["Ga", 0.1435, 0.4336, 0.8342], ["Ga", 0.5072, 0.4595, 0.741], ["Ga", 0.2289, 0.2736, 0.8771], ["O", 0.3567, 0.8981, 0.9087], ["O", 0.5755, 0.0429, 0.8433], ["O", 0.5348, 0.1947, 0.9079], ["O", 0.9133, 0.1814, 0.7604], ["O", 0.5919, 0.6172, 0.7737], ["O", 0.3331, 0.1741, 0.9624], ["Ga", 0.2303, 0.1782, 0.7257], ["Ga", 0.2541, 0.7594, 0.9359], ["Ga", 0.3368, 0.4558, 0.6761], ["O", 0.4899, 0.4957, 0.6504], ["O", 0.3356, 0.6587, 0.6488], ["O", 0.0301, 0.1811, 0.8772], ["Ga", 0.0056, 0.8614, 0.9354], ["La", 0.509, 0.2183, 0.683], ["Ga", 0.5385, 0.732, 0.7506], ["O", 0.8344, 0.8717, 0.9157], ["O", 0.6609, 0.8339, 0.6482], ["O", 0.8157, 0.0135, 0.8271], ["O", 0.9946, 0.7063, 0.8575], ["O", 0.8075, 0.1458, 0.6476], ["O", 0.3858, 0.3388, 0.7044], ["La", 0.5404, 0.176, 0.8053], ["La", 0.1404, 0.4436, 0.7543], ["O", 0.2885, 0.3789, 0.9125], ["O", 0.9535, 0.4709, 0.7288], ["Ga", 0.8698, 0.0244, 0.7368], ["O", 0.8213, 0.6606, 0.6459], ["O", 0.0071, 0.4432, 0.8576], ["O", 0.2979, 0.4392, 0.852], ["O", 0.0001, 0.9912, 0.6491], ["La", 0.765, 0.7583, 0.6888], ["La", 0.2511, 0.7374, 0.6875], ["O", 0.245, 0.0378, 0.7019], ["Ga", 0.2743, 0.9491, 0.7613], ["O", 0.6907, 0.3347, 0.9618], ["O", 0.1725, 0.3341, 0.6498], ["O", 0.4758, 0.7424, 0.8178], ["La", 0.9215, 0.898, 0.8657], ["La", 0.7864, 0.2156, 0.8675], ["Ga", 0.99, 0.6697, 0.7333], ["O", 0.9845, 0.9895, 0.9632], ["O", 0.9908, 0.5002, 0.6506], ["O", 0.1306, 0.9866, 0.906], ["Ga", 0.8154, 0.0003, 0.9421], ["La", 0.5767, 0.6783, 0.9171], ["O", 0.6672, 0.3581, 0.8472], ["O", 0.6586, 0.9297, 0.7543], ["O", 0.5137, 0.0166, 0.9634], ["O", 0.1834, 0.786, 0.7387], ["Ga", 0.3299, 0.3314, 0.948], ["O", 0.3126, 0.3648, 0.7569], ["O", 0.2178, 0.4932, 0.7012], ["O", 0.1745, 0.8457, 0.6477], ["O", 0.1545, 0.5645, 0.8044], ["O", 0.7898, 0.9983, 0.6977], ["O", 0.3078, 0.902, 0.7992], ["O", 0.3238, 0.1577, 0.6465], ["O", 0.2101, 0.0862, 0.7643], ["Ga", 0.3249, 0.0454, 0.9019], ["O", 0.0589, 0.1658, 0.7167], ["O", 0.5809, 0.5118, 0.8867], ["O", 0.7081, 0.2057, 0.7132], ["O", 0.7099, 0.4656, 0.6992], ["Ga", 0.5513, 0.3312, 0.8801], ["O", 0.1708, 0.3334, 0.9659], ["La", 0.9044, 0.5476, 0.8196], ["Ga", 0.0106, 0.5997, 0.8879], ["Ga", 0.85, 0.518, 0.9423], ["O", 0.8562, 0.169, 0.9651], ["O", 0.7466, 0.0967, 0.9156], ["Ga", 0.2549, 0.2448, 0.7909], ["O", 0.8539, 0.4137, 0.9075], ["O", 0.6478, 0.7878, 0.8672], ["O", 0.1026, 0.2747, 0.8062], ["O", 0.4929, 0.499, 0.9624], ["O", 0.8653, 0.8503, 0.7438], ["O", 0.8912, 0.6269, 0.7682], ["O", 0.5094, 0.0151, 0.6473], ["Ga", 0.6441, 0.9782, 0.6689], ["Ga", 0.7517, 0.3811, 0.732], ["O", 0.497, 0.912, 0.6992], ["Ga", 0.327, 0.7418, 0.7973], ["Ga", 0.7965, 0.7289, 0.777], ["O", 0.4146, 0.302, 0.8125], ["O", 0.8015, 0.719, 0.8179]]}, "structure_after_r2scan": {"lattice_angstrom": [[9.228, 5.328, 0.0], [-9.228, 5.328, 0.0], [0.0, 0.0, 44.815]], "sites_fractional": [["Si", 0.9981, 0.499, 0.6128], ["Si", 0.1668, 0.8328, 0.6108], ["Si", 0.9975, 0.9972, 0.6119], ["Si", 0.1674, 0.3321, 0.6127], ["Si", 0.3334, 0.6644, 0.6126], ["Si", 0.3316, 0.1654, 0.6099], ["Si", 0.4964, 0.4985, 0.6134], ["Si", 0.6631, 0.831, 0.6112], ["Si", 0.4997, 0.0021, 0.6108], ["Si", 0.6694, 0.3348, 0.6105], ["Si", 0.8302, 0.6654, 0.6096], ["Si", 0.8268, 0.1617, 0.6111], ["C", 0.1657, 0.6647, 0.5986], ["C", 0.3325, 0.9992, 0.5968], ["C", 0.1639, 0.1652, 0.5976], ["C", 0.3318, 0.498, 0.5979], ["C", 0.4981, 0.8331, 0.5977], ["C", 0.4999, 0.3338, 0.5982], ["C", 0.6625, 0.6646, 0.5977], ["C", 0.8317, 0.9976, 0.5978], ["C", 0.6656, 0.167, 0.5965], ["C", 0.835, 0.5008, 0.5968], ["C", 0.9992, 0.8325, 0.5973], ["C", 0.9982, 0.3313, 0.5994], ["Si", 0.1663, 0.666, 0.5558], ["Si", 0.3334, 0.9997, 0.555], ["Si", 0.1658, 0.1665, 0.5555], ["Si", 0.3332, 0.4995, 0.5558], ["Si", 0.4995, 0.8331, 0.5556], ["Si", 0.5, 0.3338, 0.5556], ["Si", 0.6651, 0.666, 0.5554], ["Si", 0.8332, 0.9994, 0.5555], ["Si", 0.6664, 0.1667, 0.555], ["Si", 0.8341, 0.5001, 0.5551], ["Si", 0.0, 0.8334, 0.5552], ["Si", 0.9998, 0.3331, 0.556], ["C", 0.1667, 0.5, 0.5414], ["C", 0.3333, 0.8333, 0.5414], ["C", 0.1667, 1.0, 0.5414], ["C", 0.3333, 0.3333, 0.5414], ["C", 0.5, 0.6667, 0.5414], ["C", 0.5, 0.1667, 0.5414], ["C", 0.6667, 0.5, 0.5414], ["C", 0.8333, 0.8333, 0.5414], ["C", 0.6667, 1.0, 0.5414], ["C", 0.8333, 0.3333, 0.5414], ["C", 0.0, 0.6667, 0.5414], ["C", 0.0, 0.1667, 0.5414], ["Si", 0.1667, 0.5, 0.4991], ["Si", 0.3333, 0.8333, 0.4991], ["Si", 0.1667, 1.0, 0.4991], ["Si", 0.3333, 0.3333, 0.4991], ["Si", 0.5, 0.6667, 0.4991], ["Si", 0.5, 0.1667, 0.4991], ["Si", 0.6667, 0.5, 0.4991], ["Si", 0.8333, 0.8333, 0.4991], ["Si", 0.6667, 1.0, 0.4991], ["Si", 0.8333, 0.3333, 0.4991], ["Si", 0.0, 0.6667, 0.4991], ["Si", 0.0, 0.1667, 0.4991], ["C", 0.1667, 0.6667, 0.4851], ["C", 0.3333, 0.0, 0.4851], ["C", 0.1667, 0.1667, 0.4851], ["C", 0.3333, 0.5, 0.4851], ["C", 0.5, 0.8333, 0.4851], ["C", 0.5, 0.3333, 0.4851], ["C", 0.6667, 0.6667, 0.4851], ["C", 0.8333, 0.0, 0.4851], ["C", 0.6667, 0.1667, 0.4851], ["C", 0.8333, 0.5, 0.4851], ["C", 0.0, 0.8333, 0.4851], ["C", 0.0, 0.3333, 0.4851], ["Si", 0.1667, 0.6667, 0.4429], ["Si", 0.3333, 0.0, 0.4429], ["Si", 0.1667, 0.1667, 0.4429], ["Si", 0.3333, 0.5, 0.4429], ["Si", 0.5, 0.8333, 0.4429], ["Si", 0.5, 0.3333, 0.4429], ["Si", 0.6667, 0.6667, 0.4429], ["Si", 0.8333, 0.0, 0.4429], ["Si", 0.6667, 0.1667, 0.4429], ["Si", 0.8333, 0.5, 0.4429], ["Si", 0.0, 0.8333, 0.4429], ["Si", 0.0, 0.3333, 0.4429], ["C", 1.0, 0.5, 0.429], ["C", 0.1667, 0.8333, 0.429], ["C", 0.0, 0.0, 0.429], ["C", 0.1667, 0.3333, 0.429], ["C", 0.3333, 0.6667, 0.429], ["C", 0.3333, 0.1667, 0.429], ["C", 0.5, 0.5, 0.429], ["C", 0.6667, 0.8333, 0.429], ["C", 0.5, 1.0, 0.429], ["C", 0.6667, 0.3333, 0.429], ["C", 0.8333, 0.6667, 0.429], ["C", 0.8333, 0.1667, 0.429], ["Si", 1.0, 0.5, 0.3868], ["Si", 0.1667, 0.8333, 0.3868], ["Si", 0.0, 0.0, 0.3868], ["Si", 0.1667, 0.3333, 0.3868], ["Si", 0.3333, 0.6667, 0.3868], ["Si", 0.3333, 0.1667, 0.3868], ["Si", 0.5, 0.5, 0.3868], ["Si", 0.6667, 0.8333, 0.3868], ["Si", 0.5, 1.0, 0.3868], ["Si", 0.6667, 0.3333, 0.3868], ["Si", 0.8333, 0.6667, 0.3868], ["Si", 0.8333, 0.1667, 0.3868], ["C", 0.1667, 0.6667, 0.3727], ["C", 0.3333, 0.0, 0.3727], ["C", 0.1667, 0.1667, 0.3727], ["C", 0.3333, 0.5, 0.3727], ["C", 0.5, 0.8333, 0.3727], ["C", 0.5, 0.3333, 0.3727], ["C", 0.6667, 0.6667, 0.3727], ["C", 0.8333, 0.0, 0.3727], ["C", 0.6667, 0.1667, 0.3727], ["C", 0.8333, 0.5, 0.3727], ["C", 0.0, 0.8333, 0.3727], ["C", 0.0, 0.3333, 0.3727], ["H", 0.1667, 0.6667, 0.3488], ["H", 0.3333, 0.0, 0.3488], ["H", 0.1667, 0.1667, 0.3488], ["H", 0.3333, 0.5, 0.3488], ["H", 0.5, 0.8333, 0.3488], ["H", 0.5, 0.3333, 0.3488], ["H", 0.6667, 0.6667, 0.3488], ["H", 0.8333, 0.0, 0.3488], ["H", 0.6667, 0.1667, 0.3488], ["H", 0.8333, 0.5, 0.3488], ["H", 0.0, 0.8333, 0.3488], ["H", 0.0, 0.3333, 0.3488], ["Si", 0.0005, 0.5006, 0.0006], ["Si", 0.1648, 0.8323, 0.9991], ["Si", 0.9987, 0.9984, 0.0003], ["Si", 0.1672, 0.3337, 0.0024], ["Si", 0.3344, 0.67, 0.9985], ["Si", 0.334, 0.1657, 0.9992], ["Si", 0.5017, 0.502, 0.9998], ["Si", 0.6658, 0.8349, 0.0001], ["Si", 0.5041, 0.0032, 0.9994], ["Si", 0.6711, 0.3331, 0.9994], ["Si", 0.8301, 0.6644, 0.0006], ["Si", 0.839, 0.1679, 0.0014], ["C", 0.1676, 0.6679, 0.0134], ["C", 0.3336, 0.9993, 0.0128], ["C", 0.167, 0.165, 0.0142], ["C", 0.3354, 0.5031, 0.0138], ["C", 0.5, 0.8347, 0.0136], ["C", 0.5026, 0.3337, 0.0128], ["C", 0.6657, 0.668, 0.0139], ["C", 0.8337, 0.9992, 0.0146], ["C", 0.6703, 0.1681, 0.014], ["C", 0.8334, 0.4997, 0.0144], ["C", 0.9994, 0.8324, 0.0136], ["C", 0.002, 0.3356, 0.015], ["Si", 0.1671, 0.6671, 0.0558], ["Si", 0.3331, 0.9997, 0.0556], ["Si", 0.1666, 0.1658, 0.0562], ["Si", 0.3341, 0.5013, 0.056], ["Si", 0.4997, 0.8334, 0.0558], ["Si", 0.5006, 0.3333, 0.0556], ["Si", 0.666, 0.6668, 0.0561], ["Si", 0.8331, 0.9995, 0.0564], ["Si", 0.6672, 0.1669, 0.0561], ["Si", 0.833, 0.4996, 0.0562], ["Si", 0.0001, 0.8331, 0.056], ["Si", 0.0002, 0.3339, 0.0567], ["C", 0.1667, 0.5, 0.0701], ["C", 0.3333, 0.8333, 0.0701], ["C", 0.1667, 1.0, 0.0701], ["C", 0.3333, 0.3333, 0.0701], ["C", 0.5, 0.6667, 0.0701], ["C", 0.5, 0.1667, 0.0701], ["C", 0.6667, 0.5, 0.0701], ["C", 0.8333, 0.8333, 0.0701], ["C", 0.6667, 1.0, 0.0701], ["C", 0.8333, 0.3333, 0.0701], ["C", 0.0, 0.6667, 0.0701], ["C", 0.0, 0.1667, 0.0701], ["Si", 0.1667, 0.5, 0.1124], ["Si", 0.3333, 0.8333, 0.1124], ["Si", 0.1667, 1.0, 0.1124], ["Si", 0.3333, 0.3333, 0.1124], ["Si", 0.5, 0.6667, 0.1124], ["Si", 0.5, 0.1667, 0.1124], ["Si", 0.6667, 0.5, 0.1124], ["Si", 0.8333, 0.8333, 0.1124], ["Si", 0.6667, 1.0, 0.1124], ["Si", 0.8333, 0.3333, 0.1124], ["Si", 0.0, 0.6667, 0.1124], ["Si", 0.0, 0.1667, 0.1124], ["C", 0.1667, 0.6667, 0.1264], ["C", 0.3333, 0.0, 0.1264], ["C", 0.1667, 0.1667, 0.1264], ["C", 0.3333, 0.5, 0.1264], ["C", 0.5, 0.8333, 0.1264], ["C", 0.5, 0.3333, 0.1264], ["C", 0.6667, 0.6667, 0.1264], ["C", 0.8333, 0.0, 0.1264], ["C", 0.6667, 0.1667, 0.1264], ["C", 0.8333, 0.5, 0.1264], ["C", 0.0, 0.8333, 0.1264], ["C", 0.0, 0.3333, 0.1264], ["Si", 0.1667, 0.6667, 0.1686], ["Si", 0.3333, 0.0, 0.1686], ["Si", 0.1667, 0.1667, 0.1686], ["Si", 0.3333, 0.5, 0.1686], ["Si", 0.5, 0.8333, 0.1686], ["Si", 0.5, 0.3333, 0.1686], ["Si", 0.6667, 0.6667, 0.1686], ["Si", 0.8333, 0.0, 0.1686], ["Si", 0.6667, 0.1667, 0.1686], ["Si", 0.8333, 0.5, 0.1686], ["Si", 0.0, 0.8333, 0.1686], ["Si", 0.0, 0.3333, 0.1686], ["C", 1.0, 0.5, 0.1825], ["C", 0.1667, 0.8333, 0.1825], ["C", 0.0, 0.0, 0.1825], ["C", 0.1667, 0.3333, 0.1825], ["C", 0.3333, 0.6667, 0.1825], ["C", 0.3333, 0.1667, 0.1825], ["C", 0.5, 0.5, 0.1825], ["C", 0.6667, 0.8333, 0.1825], ["C", 0.5, 1.0, 0.1825], ["C", 0.6667, 0.3333, 0.1825], ["C", 0.8333, 0.6667, 0.1825], ["C", 0.8333, 0.1667, 0.1825], ["Si", 1.0, 0.5, 0.2247], ["Si", 0.1667, 0.8333, 0.2247], ["Si", 0.0, 0.0, 0.2247], ["Si", 0.1667, 0.3333, 0.2247], ["Si", 0.3333, 0.6667, 0.2247], ["Si", 0.3333, 0.1667, 0.2247], ["Si", 0.5, 0.5, 0.2247], ["Si", 0.6667, 0.8333, 0.2247], ["Si", 0.5, 1.0, 0.2247], ["Si", 0.6667, 0.3333, 0.2247], ["Si", 0.8333, 0.6667, 0.2247], ["Si", 0.8333, 0.1667, 0.2247], ["C", 0.1667, 0.6667, 0.2388], ["C", 0.3333, 0.0, 0.2388], ["C", 0.1667, 0.1667, 0.2388], ["C", 0.3333, 0.5, 0.2388], ["C", 0.5, 0.8333, 0.2388], ["C", 0.5, 0.3333, 0.2388], ["C", 0.6667, 0.6667, 0.2388], ["C", 0.8333, 0.0, 0.2388], ["C", 0.6667, 0.1667, 0.2388], ["C", 0.8333, 0.5, 0.2388], ["C", 0.0, 0.8333, 0.2388], ["C", 0.0, 0.3333, 0.2388], ["H", 0.1667, 0.6667, 0.2627], ["H", 0.3333, 0.0, 0.2627], ["H", 0.1667, 0.1667, 0.2627], ["H", 0.3333, 0.5, 0.2627], ["H", 0.5, 0.8333, 0.2627], ["H", 0.5, 0.3333, 0.2627], ["H", 0.6667, 0.6667, 0.2627], ["H", 0.8333, 0.0, 0.2627], ["H", 0.6667, 0.1667, 0.2627], ["H", 0.8333, 0.5, 0.2627], ["H", 0.0, 0.8333, 0.2627], ["H", 0.0, 0.3333, 0.2627], ["O", 0.3345, 0.6785, 0.9618], ["O", 0.5469, 0.6241, 0.7173], ["La", 0.0491, 0.3598, 0.9254], ["Ga", 0.8451, 0.5258, 0.6683], ["O", 0.8155, 0.28, 0.8088], ["O", 0.353, 0.677, 0.7595], ["Ga", 0.5866, 0.0213, 0.7318], ["La", 0.9707, 0.2739, 0.6849], ["Ga", 0.6178, 0.8953, 0.8392], ["Ga", 0.1615, 0.9979, 0.6651], ["Ga", 0.8917, 0.162, 0.8007], ["O", 0.1602, 0.6014, 0.9103], ["La", 0.5453, 0.5608, 0.8332], ["O", 0.6865, 0.3473, 0.6468], ["O", 0.9936, 0.4958, 0.964], ["O", 0.6682, 0.8409, 0.9633], ["O", 0.819, 0.6517, 0.9644], ["O", 0.3502, 0.1949, 0.874], ["O", 0.1524, 0.8261, 0.9618], ["O", 0.6046, 0.3636, 0.7552], ["O", 0.467, 0.066, 0.752], ["Ga", 0.6364, 0.1574, 0.938], ["O", 0.969, 0.6983, 0.6943], ["O", 0.9467, 0.6816, 0.9172], ["Ga", 0.1447, 0.4332, 0.8342], ["Ga", 0.5068, 0.4559, 0.7407], ["Ga", 0.2323, 0.2774, 0.8776], ["O", 0.3562, 0.8983, 0.9092], ["O", 0.5775, 0.0411, 0.8432], ["O", 0.5373, 0.1937, 0.9081], ["O", 0.9134, 0.1766, 0.7606], ["O", 0.592, 0.6132, 0.7735], ["O", 0.3335, 0.1733, 0.9624], ["Ga", 0.2292, 0.1745, 0.7257], ["Ga", 0.2546, 0.7588, 0.9363], ["Ga", 0.3357, 0.4529, 0.676], ["O", 0.4895, 0.4965, 0.6503], ["O", 0.3338, 0.6573, 0.6487], ["O", 0.0335, 0.1857, 0.8781], ["Ga", 0.0056, 0.8589, 0.9359], ["La", 0.5085, 0.2146, 0.6828], ["Ga", 0.538, 0.7276, 0.7506], ["O", 0.8351, 0.8702, 0.9159], ["O", 0.6601, 0.8324, 0.6481], ["O", 0.8193, 0.0142, 0.8282], ["O", 0.9947, 0.704, 0.8578], ["O", 0.8069, 0.1447, 0.6476], ["O", 0.3844, 0.3346, 0.7043], ["La", 0.54, 0.1725, 0.8054], ["La", 0.1393, 0.4401, 0.7547], ["O", 0.2939, 0.3835, 0.9128], ["O", 0.9522, 0.4652, 0.7287], ["Ga", 0.8693, 0.0204, 0.7368], ["O", 0.82, 0.6578, 0.6459], ["O", 0.0087, 0.443, 0.8578], ["O", 0.2998, 0.4409, 0.8521], ["O", 0.9999, 0.9898, 0.6491], ["La", 0.7627, 0.7549, 0.6884], ["La", 0.2494, 0.7338, 0.6873], ["O", 0.2438, 0.0343, 0.7018], ["Ga", 0.2741, 0.9459, 0.7611], ["O", 0.6915, 0.3338, 0.9619], ["O", 0.1715, 0.3319, 0.6498], ["O", 0.4786, 0.7421, 0.8175], ["La", 0.9217, 0.8942, 0.8664], ["La", 0.7878, 0.214, 0.8676], ["Ga", 0.9888, 0.6648, 0.7334], ["O", 0.9841, 0.9874, 0.9633], ["O", 0.9892, 0.497, 0.6505], ["O", 0.1308, 0.9848, 0.9065], ["Ga", 0.8159, 0.9988, 0.9424], ["La", 0.5778, 0.6743, 0.9181], ["O", 0.6687, 0.3561, 0.8473], ["O", 0.6578, 0.9254, 0.7542], ["O", 0.5148, 0.0154, 0.9634], ["O", 0.1818, 0.7813, 0.739], ["Ga", 0.3317, 0.3314, 0.9483], ["O", 0.3129, 0.3628, 0.757], ["O", 0.2173, 0.4899, 0.7012], ["O", 0.1734, 0.8436, 0.6478], ["O", 0.1546, 0.5633, 0.8045], ["O", 0.7893, 0.9955, 0.6977], ["O", 0.3093, 0.9004, 0.799], ["O", 0.3231, 0.1561, 0.6465], ["O", 0.2114, 0.0839, 0.7644], ["Ga", 0.3257, 0.0464, 0.9027], ["O", 0.0579, 0.162, 0.7167], ["O", 0.5848, 0.5114, 0.8867], ["O", 0.7063, 0.2005, 0.713], ["O", 0.7094, 0.4617, 0.6992], ["Ga", 0.5538, 0.3302, 0.8803], ["O", 0.1717, 0.3315, 0.9659], ["La", 0.9059, 0.5454, 0.8196], ["Ga", 0.0107, 0.5974, 0.8881], ["Ga", 0.8504, 0.5166, 0.9426], ["O", 0.8573, 0.1683, 0.965], ["O", 0.7462, 0.094, 0.9155], ["Ga", 0.2571, 0.2435, 0.7908], ["O", 0.8549, 0.4125, 0.9076], ["O", 0.6482, 0.7854, 0.8673], ["O", 0.105, 0.2741, 0.8063], ["O", 0.4942, 0.4985, 0.9626], ["O", 0.8649, 0.8465, 0.7438], ["O", 0.8891, 0.6208, 0.7681], ["O", 0.5092, 0.0148, 0.6474], ["Ga", 0.6438, 0.9767, 0.6689], ["Ga", 0.7504, 0.3762, 0.7318], ["O", 0.4957, 0.9075, 0.699], ["Ga", 0.3282, 0.7398, 0.7972], ["Ga", 0.796, 0.7244, 0.7768], ["O", 0.4161, 0.3001, 0.8127], ["O", 0.8022, 0.7162, 0.8177]]}, "definitions": "The barrier for holes is the channel's valence edge less the insulator's, and that for electrons is the insulator's conduction edge less the channel's. By our own rule, the glass's valence edge passes over one filled level for every 20 anions, which in oxides usually puts it 0.2 to 0.7 eV under the highest, and with nitrogen can put it further. Its conduction edge passes over up to as many empty levels that are spread over fewer than ten atoms.", "run_times": ["r²SCAN and HSE06 on the channel's crystal (8 atoms): 8 s on 16 vCPUs (Intel Xeon).", "melt, quench and vibrations of the glass with PET-MAD, 6 runs (110 atoms): 2,266 to 2,457 s each on 4 vCPUs (AMD EPYC).", "r²SCAN relaxation of the glass in the DFT code, 6 runs (110 atoms): 172 to 294 s each on 16 vCPUs (AMD EPYC, Intel Xeon).", "levels of the glass in the DFT code, once with HSE06 and twice with dielectric-dependent PBE0, 6 runs (110 atoms): 344 to 837 s each on 16 vCPUs (AMD EPYC, Intel Xeon).", "melt and quench of the insulator on the channel with PET-MAD, 10 runs (280 atoms): 800 to 2,913 s each on 16 vCPUs (AMD EPYC).", "r²SCAN relaxation of the stack in the DFT code, 10 runs (376 atoms): 217 to 989 s each on 16 vCPUs (AMD EPYC, Intel Xeon)."]}